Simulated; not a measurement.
{"material": "amorphous SiO₂/largely crystalline HfO₂ with an oxide layer of 75% B and 25% Ce", "family": "dipole layers between amorphous silica and largely crystalline hafnia", "design": {"dopant": "B", "codopant": "Ce", "share": 25}, "added_cations_1e14_per_cm2": {"B": 5.44, "Ce": 1.81}, "method": "Learned potentials made this structure. NEP89 quenched the two films, and PET-MAD relaxed them, and then, with every mass set to 25 u, melted the middle of the stack at 5000 K, held it at 3200 K for 4.5 ps, cooled it to 1400 K in 9 ps and then to 100 K, and relaxed it. r²SCAN at 500 eV (PAW, Γ point, dipole correction) then relaxed it for up to 12 steps, towards 0.12 eV/Å. Atoms tagged 0 stayed where the potentials put them, and those tagged 2 moved as one body. The undoped stacks' and crystalline oxides' values were calculated beforehand in the DFT code, with the same PAW files. A threshold shift is the vacuum step of a blank, which is the same stack with a layer of HfO₂, less this stack's.", "check_against_measurements": "This method missed its check: for six elements, differences between mean shifts were 0.32 V off, where 0.25 was allowed and predicting no change gives 0.44. That supports a large change's direction, and not its size. The other quantities are unchecked. No measured shift was compared for B. No measured shift was compared for Ce.", "limits": "There is no silicon channel, gate metal or fixed charge, and the layer was put at the interface by hand. The potentials have no explicit long-range electrostatics. PET-MAD's energies favour large dipoles more than r²SCAN's do, so it probably exaggerates differences between layers. The slab's free faces can set its gap. The melt's height is fixed by an assumed volume for each oxide, which the added thickness mostly repeats.", "note": "This is one small glass. Its step scatters from glass to glass by 0.6 to 1.2 V, depending on the layer, so only the mean of many is a prediction. A state's shares are as the DFT code divides it among the atoms, and another division would give other shares.", "zero_of_the_shifts": "The blank only adds HfO₂ to HfO₂, which should shift nothing, yet its vacuum step lies 0.26 ± 0.05 V from that of the stack with no layer, for an unknown cause. So the zero of these shifts is unsure by about that much, and those from the blank were mostly more negative than the measured ones.", "threshold_shift_of_all_cells_V": {"mean": -0.508, "standard_error": 0.073, "cells": 122, "mean_from_the_stack_with_no_layer": -0.241}, "r2SCAN": {"vacuum_step_hafnia_less_silica_eV": -0.571, "slab_gap_eV": 0.495, "highest_filled_state_shares": {"O": 0.95, "Si": 0.0, "Hf": 0.05, "B": 0.0, "Ce": 0.0}, "lowest_empty_state_shares": {"O": 0.04, "Si": 0.0, "Hf": 0.0, "B": 0.0, "Ce": 0.96}, "threshold_shift_V": -1.131, "largest_force_left_eV_per_angstrom": 0.082, "dopants": {"B": {"effective_coordination_number": 2.98, "oxygen_bond_angstrom": 1.371, "share_of_its_oxygens_on_Si": 0.41, "share_of_its_oxygens_on_Hf": 0.53}, "Ce": {"effective_coordination_number": 4.89, "oxygen_bond_angstrom": 2.184, "share_of_its_oxygens_on_Si": 0.4, "share_of_its_oxygens_on_Hf": 0.7}}, "Si_O_Si_bridges": 40, "oxygens_on_one_Si": 16, "O_O_bonds": 0}, "structure_from_the_learned_potentials": {"cell_angstrom": [10.5, 10.5, 28.0], "elements": "O O O O O Si Si Si Si O Si Si O O O O O O O O Si Si O O Si Si O O O O Si O O Si Si O O Si O O Si Si Si Si O Si O O O O O O Si Si O O O Si O O O O O Si O O O O O Si O O Hf O Hf Hf Hf Hf O O O O O O O O O O O Hf O O O O O O O O O O O O O O Hf Hf Hf O O O O O Hf Hf Hf O O O O O Hf Hf Hf Hf Hf Hf O Hf O Hf Hf O O O O O Hf Hf O O Hf O O O O B O B O O B O O B B O O O O O Ce O O B Ce", "tags": "011010011110010011100101011000111100001111111011100001110000000000111001221111211121211221222121121212211212212121211212122122221122111121222112111111111111111111111", "positions_angstrom": [[1.5, 6.109, 8.361], [9.341, 0.25, 12.584], [0.274, 9.239, 11.075], [9.453, 1.032, 5.034], [10.291, 6.923, 12.406], [4.208, 8.184, 6.04], [9.647, 2.476, 5.829], [9.396, 6.027, 13.438], [9.882, 7.902, 11.185], [4.882, 10.345, 11.026], [8.344, 4.399, 9.131], [3.072, 6.487, 8.228], [7.533, 4.379, 7.731], [10.466, 2.244, 13.862], [8.498, 3.562, 5.416], [2.8, 2.696, 7.354], [0.822, 1.233, 11.488], [1.658, 3.668, 11.064], [8.326, 8.375, 11.269], [9.347, 2.106, 7.392], [7.524, 4.675, 6.144], [9.669, 0.858, 14.077], [7.769, 8.031, 7.473], [3.528, 1.907, 10.925], [6.704, 9.218, 7.503], [10.458, 6.329, 8.516], [6.585, 3.96, 11.868], [3.265, 4.152, 5.269], [8.193, 6.123, 5.76], [9.105, 8.671, 5.233], [1.918, 2.117, 10.74], [2.106, 4.136, 13.336], [9.313, 0.48, 9.642], [7.016, 2.628, 11.06], [9.963, 10.041, 5.546], [0.976, 9.902, 5.026], [5.645, 8.907, 6.318], [2.952, 1.328, 8.218], [1.756, 1.554, 9.256], [4.059, 3.577, 18.859], [7.035, 5.477, 11.583], [4.08, 6.297, 11.195], [10.118, 0.22, 11.114], [5.378, 0.086, 18.325], [7.753, 5.552, 10.129], [2.338, 2.895, 5.797], [7.043, 1.366, 12.1], [3.694, 6.7, 9.704], [1.769, 6.595, 15.797], [3.351, 7.867, 7.393], [0.69, 3.065, 5.665], [9.98, 10.101, 7.168], [4.397, 5.188, 5.908], [4.723, 1.135, 10.106], [6.132, 9.04, 9.035], [6.985, 5.355, 17.209], [5.934, 4.643, 5.704], [2.359, 10.478, 5.642], [3.961, 5.355, 7.476], [3.424, 9.337, 5.22], [2.252, 0.192, 7.274], [2.692, 1.472, 5.047], [4.458, 0.77, 8.482], [8.807, 7.499, 6.366], [10.143, 7.243, 7.23], [4.354, 6.725, 5.293], [10.103, 7.12, 9.827], [9.818, 4.846, 8.653], [8.279, 3.061, 10.091], [9.003, 0.622, 7.95], [7.481, 0.161, 7.52], [3.565, 7.485, 12.17], [4.001, 5.148, 22.545], [5.151, 3.397, 22.97], [4.968, 9.667, 15.297], [3.69, 7.21, 16.166], [10.371, 7.002, 16.626], [0.326, 0.084, 17.17], [10.401, 3.407, 22.974], [1.571, 1.72, 17.306], [3.934, 7.092, 18.309], [1.542, 3.309, 19.349], [2.709, 3.405, 22.92], [3.649, 8.48, 14.295], [5.472, 5.149, 21.156], [9.837, 5.402, 17.724], [6.02, 9.636, 17.164], [5.471, 8.65, 21.153], [10.398, 10.406, 22.968], [8.2, 1.646, 18.844], [7.956, 10.404, 22.919], [7.998, 8.654, 20.962], [5.472, 1.652, 21.151], [4.095, 10.134, 19.192], [2.706, 10.402, 22.916], [4.699, 1.446, 17.709], [4.137, 5.246, 16.682], [2.75, 1.657, 20.961], [7.235, 1.962, 16.913], [2.749, 8.656, 20.956], [6.124, 10.237, 13.634], [5.148, 10.401, 22.966], [5.146, 6.899, 22.968], [0.568, 3.938, 15.409], [6.806, 7.526, 17.421], [1.337, 10.407, 21.443], [2.91, 1.687, 18.868], [8.0, 5.153, 20.964], [10.397, 6.903, 22.97], [9.514, 6.654, 14.888], [7.955, 6.907, 22.919], [6.65, 0.301, 19.297], [6.59, 3.401, 21.444], [0.337, 3.458, 17.603], [1.34, 3.407, 21.445], [9.532, 2.027, 16.687], [6.956, 6.791, 19.3], [8.001, 1.656, 20.963], [4.037, 3.16, 15.268], [7.958, 3.404, 22.92], [2.961, 5.31, 18.82], [3.999, 8.65, 22.542], [9.249, 8.654, 22.547], [8.125, 5.054, 18.882], [6.586, 6.901, 21.444], [9.252, 5.153, 22.548], [2.705, 6.906, 22.912], [4.004, 1.65, 22.544], [1.622, 6.862, 19.331], [2.56, 4.651, 15.241], [6.588, 10.402, 21.444], [0.221, 8.656, 21.157], [5.649, 7.637, 15.744], [6.823, 3.464, 19.212], [1.595, 10.494, 19.202], [3.948, 0.815, 15.014], [9.253, 1.656, 22.548], [2.575, 8.672, 18.753], [0.222, 1.66, 21.157], [2.75, 5.151, 20.959], [1.335, 6.905, 21.44], [0.87, 8.65, 17.421], [8.223, 1.311, 14.809], [0.221, 5.155, 21.155], [9.384, 0.166, 18.462], [6.239, 1.045, 13.216], [3.701, 6.161, 14.204], [8.313, 1.785, 16.084], [8.624, 7.914, 17.1], [3.602, 4.854, 11.631], [4.449, 2.004, 14.649], [9.349, 3.308, 19.017], [5.932, 2.173, 9.964], [2.437, 4.243, 12.052], [10.49, 3.554, 14.205], [5.512, 2.085, 13.756], [9.813, 4.458, 13.42], [1.92, 4.61, 17.289], [10.38, 10.401, 15.175], [7.871, 6.057, 12.822], [6.34, 8.9, 11.128], [5.718, 6.452, 11.393], [3.429, 9.115, 16.799], [3.615, 7.348, 13.535], [5.504, 3.616, 17.226]]}, "structure_after_r2SCAN": {"cell_angstrom": [10.5, 10.5, 28.0], "elements": "O O O O O Si Si Si Si O Si Si O O O O O O O O Si Si O O Si Si O O O O Si O O Si Si O O Si O O Si Si Si Si O Si O O O O O O Si Si O O O Si O O O O O Si O O O O O Si O O Hf O Hf Hf Hf Hf O O O O O O O O O O O Hf O O O O O O O O O O O O O O Hf Hf Hf O O O O O Hf Hf Hf O O O O O Hf Hf Hf Hf Hf Hf O Hf O Hf Hf O O O O O Hf Hf O O Hf O O O O B O B O O B O O B B O O O O O Ce O O B Ce", "tags": "011010011110010011100101011000111100001111111011100001110000000000111001221111211121211221222121121212211212212121211212122122221122111121222112111111111111111111111", "positions_angstrom": [[1.5, 6.109, 8.361], [9.286, 0.465, 12.521], [0.33, 9.432, 11.078], [9.453, 1.032, 5.034], [10.264, 7.121, 12.373], [4.208, 8.184, 6.04], [9.647, 2.476, 5.829], [9.283, 6.264, 13.355], [9.937, 8.096, 11.138], [4.988, 10.49, 11.015], [8.318, 4.516, 9.132], [3.072, 6.487, 8.228], [7.533, 4.379, 7.731], [10.418, 2.514, 13.761], [8.498, 3.562, 5.416], [2.8, 2.696, 7.354], [0.796, 1.437, 11.473], [1.716, 3.803, 10.926], [8.388, 8.608, 11.156], [9.347, 2.106, 7.392], [7.524, 4.675, 6.144], [9.591, 1.149, 13.992], [7.769, 8.031, 7.473], [3.551, 2.004, 10.894], [6.704, 9.218, 7.503], [10.477, 6.396, 8.541], [6.474, 4.179, 11.769], [3.265, 4.152, 5.269], [8.193, 6.123, 5.76], [9.105, 8.671, 5.233], [1.94, 2.231, 10.7], [1.863, 4.482, 13.2], [9.3, 0.571, 9.626], [6.966, 2.826, 11.031], [9.963, 10.041, 5.546], [0.976, 9.902, 5.026], [5.645, 8.907, 6.318], [2.952, 1.328, 8.218], [1.768, 1.55, 9.265], [3.911, 4.034, 18.669], [6.96, 5.676, 11.489], [4.025, 6.492, 11.182], [10.119, 0.394, 11.098], [5.208, 0.59, 18.121], [7.672, 5.723, 10.035], [2.338, 2.895, 5.797], [7.007, 1.635, 12.118], [3.688, 6.773, 9.668], [1.582, 7.04, 15.622], [3.351, 7.867, 7.393], [0.69, 3.065, 5.665], [9.98, 10.101, 7.168], [4.397, 5.188, 5.908], [4.749, 1.25, 10.07], [6.14, 9.064, 9.047], [6.842, 5.846, 16.999], [5.934, 4.643, 5.704], [2.359, 10.478, 5.642], [3.961, 5.355, 7.476], [3.424, 9.337, 5.22], [2.252, 0.192, 7.274], [2.692, 1.472, 5.047], [4.458, 0.77, 8.482], [8.807, 7.499, 6.366], [10.143, 7.243, 7.23], [4.354, 6.725, 5.293], [10.187, 7.279, 9.809], [9.802, 4.943, 8.711], [8.273, 3.221, 10.13], [9.003, 0.622, 7.95], [7.481, 0.161, 7.52], [3.491, 7.776, 12.01], [3.837, 5.66, 22.35], [4.987, 3.908, 22.775], [4.68, 10.139, 15.161], [3.494, 7.653, 16.017], [10.206, 7.484, 16.469], [0.18, 0.544, 17.109], [10.237, 3.918, 22.779], [1.426, 2.201, 17.15], [3.772, 7.57, 18.129], [1.392, 3.827, 19.16], [2.545, 3.916, 22.726], [3.469, 8.894, 14.09], [5.308, 5.66, 20.961], [9.704, 5.905, 17.579], [5.82, 10.106, 16.976], [5.306, 9.161, 20.958], [10.234, 10.917, 22.774], [8.043, 2.142, 18.667], [7.792, 10.916, 22.724], [7.834, 9.165, 20.767], [5.308, 2.163, 20.956], [3.921, 10.665, 18.993], [2.542, 10.913, 22.721], [4.532, 1.923, 17.442], [3.976, 5.703, 16.531], [2.586, 2.168, 20.766], [7.093, 2.445, 16.704], [2.584, 9.167, 20.762], [6.03, 10.581, 13.638], [4.984, 10.912, 22.771], [4.982, 7.41, 22.774], [0.428, 4.295, 15.259], [6.651, 8.012, 17.2], [1.172, 10.918, 21.248], [2.774, 2.183, 18.684], [7.835, 5.664, 20.769], [10.233, 7.414, 22.775], [9.328, 6.911, 14.789], [7.79, 7.418, 22.724], [6.468, 0.83, 19.09], [6.426, 3.912, 21.249], [0.178, 3.926, 17.434], [1.176, 3.918, 21.25], [9.392, 2.436, 16.544], [6.808, 7.3, 19.08], [7.837, 2.167, 20.768], [3.913, 3.615, 15.07], [7.794, 3.916, 22.726], [2.795, 5.773, 18.648], [3.835, 9.161, 22.347], [9.085, 9.165, 22.352], [7.967, 5.56, 18.697], [6.422, 7.412, 21.25], [9.088, 5.664, 22.353], [2.541, 7.417, 22.717], [3.84, 2.162, 22.35], [1.471, 7.335, 19.139], [2.393, 5.064, 15.094], [6.423, 10.913, 21.249], [0.056, 9.167, 20.962], [5.432, 8.099, 15.565], [6.656, 3.978, 19.0], [1.428, 10.981, 19.013], [3.686, 1.279, 14.696], [9.089, 2.167, 22.353], [2.408, 9.146, 18.593], [0.058, 2.171, 20.963], [2.586, 5.662, 20.764], [1.171, 7.416, 21.246], [0.697, 9.107, 17.314], [8.137, 1.669, 14.659], [0.056, 5.666, 20.96], [9.221, 0.645, 18.379], [6.214, 1.378, 13.247], [3.521, 6.561, 14.07], [8.184, 2.201, 15.913], [8.458, 8.432, 16.852], [3.56, 5.06, 11.657], [4.327, 2.44, 14.489], [9.179, 3.809, 18.826], [5.934, 2.311, 9.901], [2.348, 4.464, 11.965], [10.387, 3.834, 14.064], [5.529, 2.456, 13.783], [9.615, 4.678, 13.295], [1.766, 5.067, 17.104], [10.255, 10.708, 15.115], [7.779, 6.344, 12.687], [6.39, 9.034, 11.136], [5.656, 6.665, 11.352], [3.206, 9.582, 16.619], [3.46, 7.735, 13.383], [5.372, 4.106, 17.03]]}, "run_times": ["melt and quench of 2 cells with the learned potential PET-MAD, 64 runs (165 atoms): 2,127 to 4,550 s each on 4 vCPUs (AMD EPYC, Intel Xeon).", "r²SCAN relaxation, 126 runs (165 atoms): 375 to 9,217 s each on 16 vCPUs (AMD EPYC, Intel Xeon).", "HSE06 single point, 3 runs (165 atoms): 893 to 955 s each on 16 vCPUs (Intel Xeon).", "r²SCAN relaxation, with no result as it passed its time limit: 21,604 s on 16 vCPUs (Intel Xeon)."]}